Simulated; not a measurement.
{"formula": "CsMgAsO4·6H2O", "space_group": "F-43m", "property": "Seebeck coefficient against doping and temperature", "of": {"carriers": "holes"}, "method": {"name": "Boltzmann equation at a constant relaxation time, on r²SCAN's bands with spin–orbit coupling", "program": "The DFT code and BoltzTraP2 26.3.1", "known_error": "In our only tests with gaps over 1 eV in r²SCAN, on three oxides and TiCoSb, whose gaps reach 2.2 eV, it fell short of all 14 measured coefficients, typically by a third."}, "notes": ["BoltzTraP2 interpolated the bands from 28 k-points that symmetry leaves distinct, and misses further points near the edges by about 1 meV.", "Each mass is that of one parabolic band with as many holes and the same conductivity or Seebeck coefficient.", "While one sign of carrier conducts, the coefficient depends on how the relaxation time changes with energy, and not on its length. The second set of values has scattering in proportion to the density of states, which in doped crystals missed measurements by more, nearly always falling short, and sometimes had the wrong sign.", "Doping only moves the Fermi level in the static crystal's bands, which is crude at 10²¹ per cm³. Phonon drag and polarons are left out, and whether the crystal can be so doped or so heated isn't calculated.", "The remaining notes are on the crystal's structure and ground state.", "The gap in r²SCAN is typically 20 to 30% too narrow, by our tests."], "caution": "Some of these results are doubtful; see the notes after them.", "values": {"net_doping_per_cm3": [1e+18, 1e+19, 1e+20, 1e+21], "seebeck_coefficient_microvolt_per_K": {"300 K": [779, 580, 382, 186], "600 K": [826, 628, 429, 229], "900 K": [844, 645, 446, 246]}, "seebeck_coefficient_with_scattering_by_density_of_states_microvolt_per_K": {"300 K": [746, 548, 351, 166], "600 K": [812, 614, 416, 218], "900 K": [835, 637, 438, 238]}, "conductivity_over_relaxation_time_1e18_per_ohm_m_s": {"300 K": [0.0046, 0.046, 0.45, 4.2], "600 K": [0.0031, 0.031, 0.31, 2.9], "900 K": [0.0023, 0.023, 0.23, 2.2]}, "fermi_level_below_the_valence_band_top_eV": {"300 K": [-0.18, -0.12, -0.06, 0.0], "600 K": [-0.41, -0.29, -0.17, -0.05], "900 K": [-0.66, -0.48, -0.3, -0.11]}, "conductivity_mass_in_electron_masses": {"300 K": [6.2, 6.2, 6.2, 6.8], "600 K": [9.1, 9.1, 9.2, 9.7], "900 K": [12, 12, 12, 13]}, "seebeck_mass_in_electron_masses": {"300 K": [9.1, 9.1, 9.1, 8.5], "600 K": [6.6, 6.6, 6.5, 6.2], "900 K": [5.0, 5.0, 5.0, 4.7]}, "highest_power_factor_over_relaxation_time_1e10_W_per_m_K2_s": {"300 K": 14, "600 K": 15, "900 K": 13}, "doping_at_that_power_factor_per_cm3": {"300 K": 1e+21, "600 K": 1e+21, "900 K": 1e+21}, "seebeck_coefficient_at_that_power_factor_microvolt_per_K": {"300 K": 186, "600 K": 229, "900 K": 246}, "gap_of_these_bands_eV": 4.98}, "structure": {"cell": {"a": 10.169}, "sites": [["Cs", "4a", 0, 0, 0], ["Mg", "4c", 0.25, 0.25, 0.25], ["H", "48h", 0.1938, 0.1938, 0.5102], ["As", "4b", 0.5, 0.5, 0.5], ["O", "16e", 0.5961, 0.5961, 0.5961], ["O", "24g", 0.0462, 0.25, 0.25]], "relaxed_in": "r²SCAN", "starting_structure": "a measured one from the Crystallography Open Database"}, "ground_state": {"method": "r²SCAN", "program": "dft", "energy_above_hull_meV_per_atom": 0, "magnetic_order": "none"}, "notes_on_the_results": {"notes": ["The holes are so heavy that they may hop rather than move in bands, which the calculation assumes.", "The bands have a gap of 4.98 eV, against a gap of 4.98 eV without spin–orbit coupling.", "Within 0.3 eV of their top, the valence bands have maxima at L (4 valleys) and at Γ (one valley, shared by 2 bands, 0.04 eV lower). Valleys with a barrier of under 15 meV between them count as one.", "The highest power factor is sought among the dopings of 10¹⁷ to 10²¹ per cm³ that give the coefficient the carriers' own sign, and leave the Fermi level within 0.5 eV of the gap. At 300, 600 and 900 K it is still rising at one of those limits."]}, "run_times": {"this_property": ["r²SCAN+SOC single point with band energies, 3 runs (25 atoms, 4×4×4 k-mesh): from 7 s (bands at 2 k-points) to 29 s (bands at 42 k-points) on 16 vCPUs (AMD EPYC), summing to 46 s.", "BoltzTraP2, band interpolation and Boltzmann transport (25 atoms, 24 bands, 28 irreducible k-points): 10 s on 4 vCPUs (Intel Xeon).", "BoltzTraP2, band interpolation and search for valleys (25 atoms, 24 bands, 28 irreducible k-points): 2 s on 4 vCPUs (Intel Xeon).", "Together these used 13 vCPU-minutes."]}}